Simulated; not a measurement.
{"formula": "Na3AgU2Se6", "space_group": "C2/m", "property": "electric field gradients and quadrupole couplings", "method": {"name": "r²SCAN+rVV10", "program": "dft", "known_error": "In our tests on 74 crystals, none a known magnet or with a U, 83 quadrupole couplings lay typically 10% from the measured ones, but small ones can be far off, and in four salts with nearly degenerate d orbitals Fe's Mössbauer splittings were mostly 1.6 to 3 times too large."}, "notes": ["The gradients are for atoms at rest. Vzz is the tensor's principal value of largest size. A coupling is the size of eQVzz/h, for the isotope's tabulated quadrupole moment Q (Stone, IAEA, INDC(NDS)-0833, 2021). A site's number counts its element's sites in the structure's order.", "Spin–orbit coupling is left out, which can move the gradients at and beside U. In our tests it moved some heavy elements' by next to nothing, and Bi's in Bi₂Se₃ by over half.", "The gradients are those of the magnetic state, whose order, uneven filling of the orbitals or slight distortion can give a site a gradient or an asymmetry that the structure's symmetry forbids. Where it makes a site's atoms differ, the largest is given. An NQR line leaves out the hyperfine field of that order, which would split it.", "The remaining notes are on the crystal's structure and ground state.", "A partly filled 5f shell has several states in r²SCAN, and a calculation can end in one that is up to 0.1 eV per atom above the lowest, with another gap and another ranking of the magnetic orders.", "The ground state's moments on uranium are the spins alone, without the orbital moments that spin–orbit coupling brings. The real moments on uranium, and their order, may be quite different, or they may vanish.", "r²SCAN puts the filled 5f levels of uranium too high and the empty ones too low, which can close a gap, and then makes its magnetic order unreliable.", "The ground state's two gaps alone don't show whether spin–orbit coupling has inverted the bands.", "r²SCAN+rVV10 can give a metal moments that are too large, or that the real one lacks, and can choose the wrong order."], "caution": "Some of these results are doubtful; see the notes after them.", "values": {"sites": {"Na1": {"Vzz_1e21_V_per_m2": -0.5, "asymmetry": 0.11, "Vzz_axis": "towards a neighbouring Se", "isotope": "23Na", "quadrupole_coupling_size_MHz": 1.27, "highest_NQR_line_MHz": 0.636}, "Na2": {"Vzz_1e21_V_per_m2": -0.26, "asymmetry": 0.95, "Vzz_axis": "at 42° to its shortest bond (to Se)", "isotope": "23Na", "quadrupole_coupling_size_MHz": 0.651, "highest_NQR_line_MHz": 0.371}, "Ag": {"Vzz_1e21_V_per_m2": 1.91, "asymmetry": 0.02}, "U": {"Vzz_1e21_V_per_m2": null}, "Se1": {"Vzz_1e21_V_per_m2": 4.13, "asymmetry": 0.01}, "Se2": {"Vzz_1e21_V_per_m2": 4.78, "asymmetry": 0.05}}}, "structure": {"cell": {"a": 7.126, "b": 12.321, "c": 7.261, "beta": 109.07}, "sites": [["Na", "2a", 0, 0, 0], ["Na", "4g", 0, 0.3397, 0], ["Ag", "2d", 0, 0.5, 0.5], ["U", "4h", 0, 0.1675, 0.5], ["Se", "4i", 0.2321, 0, 0.7344], ["Se", "8j", 0.2483, 0.1729, 0.2652]], "relaxed_in": "r²SCAN+rVV10", "starting_structure": "a calculated one from the Alexandria database"}, "ground_state": {"method": "r²SCAN+rVV10", "program": "dft", "energy_above_hull_meV_per_atom": 2, "magnetic_order": "ferromagnetic", "kind_of_order_is_decided_in_this_method": false}, "notes_on_the_results": {"notes": ["In 10²¹ V/m², Vzz comes out as −2.46 (asymmetry 0.48) at U. That isn't given as a value, since the f shell may be partly filled, and this calculation can't be relied on for which of its orbitals are filled.", "At Ag, Se1 and Se2, a coarser mesh of k-points may change the gradient by up to a quarter, or by 0.04 × 10²¹ V/m² where it is small.", "Where the asymmetry is near 1, Vzz's sign and axis say little.", "The remaining notes are on the crystal's structure and ground state.", "The magnetic order is undecided, since the lowest states are too close to rank with confidence.", "The ground state's bands, in r²SCAN+rVV10, touch or overlap only slightly, and that functional can close a real gap."]}, "run_times": {"this_property": ["r²SCAN+rVV10 single point with electric field gradients, 2 runs (12 atoms, spin-polarised): 95 s (288 k-points) and 3.4 min (648 k-points) on 16 vCPUs (Intel Xeon)."]}}